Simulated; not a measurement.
{"formula": "TlTi2Te4", "space_group": "C2/m", "property": "relaxed structure and formation energy", "method": {"name": "r²SCAN+rVV10", "program": "our DFT code", "known_error": "On compounds with a large volume per atom in our tests, it missed measured formation enthalpies by 0.06 eV per atom and volumes by 1.7% on average. Its competing phases and elements may have used any of our builds. Put on one zero, their energies agreed within 0.13 meV per atom in nine of ten, but about one magnetic run in fifty ended in another state."}, "notes": ["A learned potential took the relaxation's first steps, and DFT finished it. No distortion of lower symmetry was looked for, except any that an order of spins or orbitals brings, so the crystal may be unstable against one.", "The values with spin–orbit coupling rest on a further run, with no atom moved and the spins started along c. All the others leave it out. In our tests on six compounds, our DFT code and VASP differed by 0.01 eV per atom on average in the coupling's effect on the formation energy.", "The hull is built from a list of measured and predicted phases of these elements, in the same method. Most of those were relaxed by a learned potential and then loosely by DFT, which in a few left the potential's cell as it was.", "In our tests the cohesive energies of 22 transition metals missed by 0.4 eV per atom on average, and a compound carries its elements' errors in proportion.", "Without spin–orbit coupling, which lowers free atoms of Tl, Pb, Bi and Po, the cohesive energy is too high.", "The states at the Fermi level are averaged over about 0.1 eV.", "A label such as Te1 counts that element's sites, in the structure's order.", "The formation energy is relative to hcp Tl, ω-Ti (lower in r²SCAN+rVV10 than its usual form) and trigonal Te.", "Our list of phases has no other structure of this formula, so none was compared.", "r²SCAN+rVV10 can give a metal moments that are too large, or that the real one lacks, and can choose the wrong order."], "caution": "Some of these results are doubtful; see the notes after them.", "values": {"formation_energy_eV_per_atom": -0.722, "energy_above_hull_meV_per_atom": 21, "cohesive_energy_eV_per_atom": 3.89, "band_gap_eV": 0.0, "states_at_fermi_level_per_eV_per_atom": 0.53, "unenhanced_sommerfeld_coefficient_mJ_per_K2_per_mol_of_atoms": 1.26, "density_g_per_cm3": 6.17, "volume_Å3_per_atom": 31.14, "magnetic_order": "antiferromagnetic", "kind_of_order_is_decided_in_this_method": false, "net_moment_μB_per_formula_unit": 0.0, "formation_energy_with_spin_orbit_eV_per_atom": -0.7, "band_gap_with_spin_orbit_eV": 0.0, "states_at_fermi_level_with_spin_orbit_per_eV_per_atom": 0.53, "dimensions_of_bonding": 3, "is_polar": false, "nearest_neighbours_Å": {"Ti–Te": 2.77, "Tl–Te": 3.41}, "neighbours": {"Tl": "6 Te at 3.41 Å", "Ti": "6 Te (1 at 2.77, 2 at 2.78 and 3 at 2.80 Å) [TiTe₆ octahedron, angles 86 to 96°]", "Te1": "3 Ti (1 at 2.77 and 2 at 2.78 Å) and 1 Tl at 3.41 Å", "Te2": "3 Ti at 2.80 Å and 2 Tl at 3.41 Å"}, "shortest_distances_of_other_pairs_Å": {"Ti–Ti": 3.72, "Tl–Tl": 3.87}, "lowest_mixture_of_other_formulas": [{"formula": "Ti5Te8", "space_group": "C2/m", "share_of_atoms": 0.464, "formation_energy_eV_per_atom": -0.867, "structure_is_from": "the Materials Project"}, {"formula": "TiTe2", "space_group": "P-3m1", "share_of_atoms": 0.321, "formation_energy_eV_per_atom": -0.83, "structure_is_from": "the Materials Project"}, {"formula": "Tl2Te", "space_group": "C2/c", "share_of_atoms": 0.214, "formation_energy_eV_per_atom": -0.342, "structure_is_from": "the Materials Project"}], "energy_above_that_mixture_meV_per_atom": 21}, "structure": {"cell": {"a": 18.062, "b": 3.872, "c": 6.669, "beta": 110.83}, "sites": [["Tl", "2a", 0, 0, 0], ["Ti", "4i", 0.25, 0, 0.2616], ["Te", "4i", 0.1481, 0, 0.4893], ["Te", "4i", 0.3461, 0, 0.0111]], "relaxed_in": "r²SCAN+rVV10", "before_relaxation": {"source": "a guess, made by putting other elements into another crystal's structure, and relaxing or resizing it with learned potentials", "space_group": "C2/m", "cell": {"a": 18.569, "b": 3.877, "c": 6.686, "beta": 110.79}, "sites": [["Tl", "2a", 0, 0, 0], ["Ti", "4i", 0.2503, 0, 0.2585], ["Te", "4i", 0.1514, 0, 0.4874], ["Te", "4i", 0.3455, 0, 0.0119]]}}, "notes_on_the_results": {"notes": ["Through its 6 Te, Tl shares faces with 2 Ti, edges with 2 Tl, and corners with 12 Ti. Through its 6 Te, Ti shares a face with 1 Tl, edges with 6 Ti, and corners with 6 Tl.", "The relaxed crystal is itself among the listed phases, one built by analogy with a form of TlV₂Te₄.", "The magnetic order is undecided, since the lowest states are too close to rank with confidence."]}, "run_times": {"relaxation_and_ground_state": ["The learned potential PET-MAD, first guess at the structure, which DFT may not use (7 atoms): 14 s on 4 vCPUs (AMD EPYC).", "Our DFT code, r²SCAN+rVV10 single point, 2 runs (7 atoms): 12 s (200 k-points, light settings) and 17 s (48 k-points, spin-polarised) on 4 vCPUs (Intel Xeon).", "Our DFT code, r²SCAN+rVV10 single point, 17 runs (spin-polarised, light settings): from 9 s (7 atoms, 240 k-points) to 50 s (14 atoms, 120 k-points) on 16 vCPUs (Intel Xeon), summing to 6.0 min.", "Our DFT code, r²SCAN+rVV10 relaxation, 4 runs (spin-polarised): from 26 s (7 atoms, 200 k-points, 7 steps) to 57 s (14 atoms, 240 k-points, 4 steps) on 16 vCPUs (Intel Xeon), summing to 2.9 min.", "Our DFT code, r²SCAN+rVV10 single point with band energies (14 atoms, 240 k-points, bands at 169 k-points, spin-polarised): 90 s on 16 vCPUs (Intel Xeon).", "Our DFT code, r²SCAN+rVV10 single point with density of states (14 atoms, 70 k-points, 560-point k-mesh for the density of states, spin-polarised): 2.2 min on 16 vCPUs (Intel Xeon).", "Our DFT code, r²SCAN+rVV10+SOC single point with density of states (14 atoms, 70 k-points, 560-point k-mesh for the density of states): 3.3 min on 16 vCPUs (Intel Xeon).", "Together these used 4.3 vCPU-hours."]}}